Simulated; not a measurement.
{"formula": "Ge", "space_group": "P6_3/mmc", "property": "relaxed structure and formation energy", "method": {"name": "r²SCAN", "program": "dft", "known_error": "On elements in our tests, it missed measured volumes by 1.5% on average."}, "notes": ["A learned potential took the relaxation's first steps, and DFT finished it. No distortion of lower symmetry was looked for, except any that an order of spins or orbitals brings, so the crystal may be unstable against one.", "The hull is built from a list of measured and predicted phases of these elements, in the same method. Most of those were relaxed by a learned potential and then loosely by DFT, which in a few left the potential's cell as it was.", "The formation energy is relative to diamond Ge.", "The relaxed crystal is itself among the listed phases, one from the Materials Project."], "caution": "Some of these results are doubtful; see the notes after them.", "values": {"formation_energy_eV_per_atom": 0.016, "energy_above_hull_meV_per_atom": 16, "cohesive_energy_eV_per_atom": 3.86, "band_gap_eV": 0.1, "gap_is_direct": true, "least_direct_gap_eV": 0.1, "density_g_per_cm3": 5.28, "volume_Å3_per_atom": 22.82, "magnetic_order": "none", "dimensions_of_bonding": 3, "is_polar": false, "nearest_neighbours_Å": {"Ge–Ge": 2.45}, "neighbours": {"Ge": "4 Ge (3 at 2.45 and 1 at 2.47 Å) [tetrahedron]"}}, "measured": ["Measured on Ge (Fd-3m): cohesive energy 372 kJ/mol (bulk heat of sublimation).", "Measured on Ge (Fd-3m): cohesive energy 3.9 eV per atom (sublimation energy).", "Measured on Ge (phase not stated): cohesive energy 375 kJ/mol (standard enthalpy of atomisation at 298 K).", "Measured on Ge (diamond, Fd-3m): density 5.35 g/cm³ (293 K).", "Measured on Ge (diamond cubic, Fd-3m): density 5.323 g/cm³ (293 K).", "Measured on Ge (fcc, Fd-3m): density 5.32 g/cm³ (293 K).", "Measured on Ge (Fd-3m): volume 22.63 Å³/atom (diffraction).", "Measured on Ge (Fd-3m): volume 22.64 Å³/atom (298 K, diffraction)."], "structure": {"cell": {"a": 3.996, "c": 6.603}, "sites": [["Ge", "4f", "1/3", "2/3", 0.063]], "relaxed_in": "r²SCAN", "before_relaxation": {"source": "a calculated one from the Materials Project", "space_group": "P6_3/mmc", "cell": {"a": 3.998, "c": 6.599}, "sites": [["Ge", "4f", "1/3", "2/3", 0.0629]]}}, "notes_on_the_results": {"notes": ["With a gap as narrow as this crystal's, r²SCAN can put the wrong valley lowest, as it does in Ge.", "Another structure of this formula, a measured one (COD 9011999) in space group Fd-3m, lies 15 meV per atom below the crystal. That structure has a formation energy of 0.001 eV per atom and 22.8 Å³ per atom, and is listed with 2 atoms in its primitive cell. On its own mesh of k-points, that structure's gap is 0.4 eV in r²SCAN (a full calculation, which looks between those k-points, may find it up to 1 eV narrower, or closed).", "No moments survive from a start with parallel spins.", "The band gap is direct, at Γ.", "In r²SCAN, a gap as narrow as this crystal's is often half the real one, or less."]}, "run_times": {"relaxation_and_ground_state": ["r²SCAN single point (4 atoms, 144 k-points, spin-polarised): 8 s on 4 vCPUs (Intel Xeon).", "r²SCAN relaxation (4 atoms, 486 k-points, 4 steps): 10 s on 4 vCPUs (AMD EPYC).", "r²SCAN relaxation (4 atoms, 2,890 k-points, 4 steps): 16 s on 16 vCPUs (Intel Xeon).", "r²SCAN single point with band energies, 2 runs (4 atoms, 600 k-points): 8 s (bands at 3 k-points) and 9 s (bands at 218 k-points) on 4 vCPUs.", "Together these used 6.6 vCPU-minutes."]}}